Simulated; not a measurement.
{"subject": "A step of wet etching: the Si–O bond of Si(OH)₃–OSiF₃, attacked in water by water, helped by H₃PO₄, with 3 further water molecules", "context": "The cluster is a free molecule that stands for one site of SiO₂, with no lattice to hold it. The etchant is met in hot phosphoric acid. Clusters and etchants are crossed systematically, so this needn't be a workable etch, and one step's rate isn't a film's etch rate.", "cluster_smiles": "O[Si:1](O)(O)[O:2][Si](F)(F)F", "etchant_smiles": "[OH2:3].OP(O)(O)=O", "numbered_atoms": "1 is the centre, 2 leaves it, and 3 or an atom like it attacks. Protons on N, O, S and halogens are free to move, so the names are of the starting forms.", "total_charge": 0, "method": {"search": "A learned potential (OrbMol-v2), with a correction for the solvent that we fitted to DFT, searched at random for the complexes, intermediates and saddles, with protons passing directly or by way of the other molecules. It kept only paths on which the named etchant breaks the named bond, though a water may bind the centre too, and which leave the cluster's other bonds whole. So an attack by another of the molecules, on another bond or on a capping group may be faster. Most of that search ran on a quicker network that we taught to copy the potential, which then refined the lowest. All structures are closed shells, so no path by way of radicals, or of the solid's own electrons and holes, was searched.", "structures_and_vibrations": "B3LYP-D4 in PySCF, in a C-PCM continuum of water with SMD's radii (but at least 2 Å for metals), then converged the lowest candidates, followed each saddle downhill to both its ends by relaxations in short steps, and gave the vibrations, by differences of its forces. Its basis is def2-SVP on H to F, and def2-TZVP on heavier atoms without the main groups' f functions, with diffuse functions on N, chalcogens and halogens. Every structure, vibration and energy here is from DFT or beyond. ", "energies": "Final energies are single points by PySCF, in the def2-TZVPD basis with density fitting, in SMD's continuum of water at 25 °C, with SMD18's radii for Br and I and at least 2 Å for each metal. Elements past Kr have def2's scalar-relativistic core potentials, and there is no other relativity, no spin–orbit coupling and no counterpoise correction. The second continuum is C-PCM, with 1.2 times the van der Waals radii (1.32 Å for H, and at least 2.4 Å for metals) and no surface tensions. The values in a vacuum are on the same structures. There most ions with two or more negative charges don't bind their last electrons, which only the basis holds in. CCSD(T) is a composite estimate of its basis limit in a vacuum, with ωB97M-V's solvation energy added: Hartree–Fock in quadruple zeta, MP2's correlation extrapolated from triple and quadruple zeta (both by PySCF), and Psi4's DLPNO-CCSD(T) less its local MP2 in triple zeta, with its normal cut-offs, but for a tight one on pairs and looser ones on triples. The bases are jun-cc-pV(n+d)Z for H, B to F and Al to Cl, cc-pwCVnZ for the d block, and aug-cc-pwCVnZ less its highest diffuse shell for the heavier p block, with core potentials from Cu on. The d block's outer cores and the heavier p block's d shells are correlated, and other cores are frozen. On 14 small reactions of ours, the local approximation was 0.014 eV (0.6% of their mean size) from canonical CCSD(T) on average, and at most 0.04 eV (3%), and bound every complex a little too weakly.", "charges_and_bond_orders": "Charges, Wiberg's bond orders (both in intrinsic atomic orbitals) and frontier levels are ωB97M-V's in SMD. Atoms are numbered by their lines in that point's own structure, and angles are in degrees.", "free_energies": "A free energy adds to each method's energy the zero-point and thermal terms of a rigid rotor and harmonic oscillator, with Grimme's free-rotor entropy for soft modes, at 1 mol/L. Each state is the lowest arrangement that was found for it, with no symmetry number or entropy of conformers, so values are for one bond. Changes of conformer and of hydrogen bonds, the moves of protons away from an intermediate's centre or within the reactants' and products' complexes, and a metal's uptake of water are all taken to be fast.", "barriers_and_rates": "The barrier is the largest rise in free energy along the path, from the separate reactants, their complex, or any intermediate that is reached before that rise's top. B3LYP-D4, with estimated thermal terms, judges which minima off the path are so reached. But where such a minimum seemed deep enough to raise the barrier, and its way in lay within about 30 kJ/mol of that top, ωB97M-V at 25 °C settles it for all methods. Every method's barrier is along the path that is lowest by ωB97M-V, which needn't be its own lowest. Rates are Eyring's, with no tunnelling or recrossing. The continuum is that of pure water at 25 °C at every temperature, which is a rough stand-in for a hot or concentrated bath, and its own entropy is counted in the energy. Bringing molecules together costs a gas's entropy here, so a barrier from the separate reactants probably grows too fast with temperature, by roughly 15 kJ/mol in 100 K, and these rates give no reliable activation energy."}, "known_errors": "These calculations missed their check against measurements, in every method. On 31 measured rates of molecules in water, ωB97M-V's barriers are 13 kJ/mol (17%) off on average, which is over a hundredfold in rate. It orders 49 of 53 clearly different pairs of molecules' rates rightly, but its differences are about as far off as the measured ones are large. Against 19 etch rates of Si, Ge and their compounds, each taken as one site's barrier, it's 27 kJ/mol (30%) off, and orders only 16 of 21 clear pairs rightly, so it doesn't predict selectivities. Its 22 activation energies are 30 kJ/mol (51%) too low on average. No molecule tested an oxidation, fluoride's attack on Si, or any bond of Si or Ge but Si–O, and nothing tested HfO₂, ZrO₂, a low-k film or any III–V compound but AlN. For Si–O bonds, ωB97M-V's barriers are 13 kJ/mol (19%) too high on average for four methylsiloxanes with H₃O⁺ and OH⁻, but 30 (30%) too low against six etch rates of silica. Water's own path also runs in such a bath, so a barrier above water's doesn't mean that this etchant slows the step. In our own tests, three new searches in place of the one, with an earlier and less thorough way of following them up, moved 102 barriers by 4 kJ/mol (6%) on average, 13 of them by over 10, and by at most 26. Converging and vibrating the structures again in a triple-zeta basis on every atom moved 21 smaller cases' barriers by 1.2 kJ/mol (1.4%) on average, and by at most 4. The forces leave out the grid's response. Adding it, on a finer grid, moved 34 structures' free energies by 0.3 kJ/mol on average (0.4% of a typical barrier), and by at most 3.", "separate_reactants": {"about": "The zero of every level is the cluster alone at 1 mol/L, and the etchant together with its waters at 1 mol/L, each in the continuum.", "cluster": {"centre": "Si2", "centre's_charge": 1.99, "centre's_neighbours": [{"atoms": "Si2–O5", "group": "O(Si), which leaves", "length_ang": 1.644, "bond_order": 0.64, "charge": -1.03, "hydrogen_bonds_accepted": 0}, {"atoms": "Si2–O1", "group": "OH", "length_ang": 1.629, "bond_order": 0.77, "charge": -0.91, "hydrogen_bonds_accepted": 0, "angle_from_the_leaving_atom": 103}, {"atoms": "Si2–O3", "group": "OH", "length_ang": 1.623, "bond_order": 0.77, "charge": -0.91, "hydrogen_bonds_accepted": 0, "angle_from_the_leaving_atom": 111}, {"atoms": "Si2–O4", "group": "OH", "length_ang": 1.623, "bond_order": 0.77, "charge": -0.91, "hydrogen_bonds_accepted": 0, "angle_from_the_leaving_atom": 111}], "highest_filled_eV": -11.769, "lowest_empty_eV": 0.443, "imaginary_modes_counted_as_real_per_cm": ["36i"]}, "etchant_with_its_waters": {"molecules": "H₃PO₄ + 4 H₂O", "highest_filled_eV": -11.133}}, "mechanism": "associative: the centre takes a new group, and the bond breaks afterwards", "lowest_path_found": [{"point": "the reactants' complex", "molecules": "Si₂H₃O₄F₃ + H₃PO₄ + 4 H₂O", "free_energy_at_25_C_kJ_per_mol": {"PBE0-D3(BJ)": 5.2, "r²SCAN-D4": 2.1, "LC-ωPBE-D3(BJ)": 9.7, "ωB97M-V in C-PCM": 12.5}, "energy_without_thermal_terms_by_ωB97M-V_kJ_per_mol": -54.5, "centre": "Si2", "centre's_charge": 1.97, "centre's_neighbours": [{"atoms": "Si2–O5", "group": "O(Si), which leaves", "length_ang": 1.649, "bond_order": 0.63, "charge": -1.02, "hydrogen_bonds_accepted": 0}, {"atoms": "Si2–O1", "group": "OH", "length_ang": 1.626, "bond_order": 0.77, "charge": -0.91, "hydrogen_bonds_accepted": 0, "angle_from_the_leaving_atom": 110}, {"atoms": "Si2–O3", "group": "OH", "length_ang": 1.617, "bond_order": 0.8, "charge": -0.93, "hydrogen_bonds_accepted": 0, "angle_from_the_leaving_atom": 109}, {"atoms": "Si2–O4", "group": "OH", "length_ang": 1.627, "bond_order": 0.76, "charge": -0.92, "hydrogen_bonds_accepted": 1, "angle_from_the_leaving_atom": 108}]}, {"point": "saddle 1", "what": "Between the two ends of its descents, Si2–O16 forms.", "unstable_mode_per_cm": "134i", "that_mode_mostly_changes": ["Si2–O16"], "free_energy_at_25_C_kJ_per_mol": {"PBE0-D3(BJ)": 52.3, "r²SCAN-D4": 48.2, "LC-ωPBE-D3(BJ)": 54.9, "ωB97M-V in C-PCM": 59.6}, "energy_without_thermal_terms_by_ωB97M-V_kJ_per_mol": -27.9, "centre": "Si2", "centre's_charge": 1.92, "centre's_neighbours": [{"atoms": "Si2–O5", "group": "O(Si), which leaves", "length_ang": 1.691, "bond_order": 0.59, "charge": -1.03, "hydrogen_bonds_accepted": 0}, {"atoms": "Si2–O1", "group": "OH", "length_ang": 1.652, "bond_order": 0.71, "charge": -0.88, "hydrogen_bonds_accepted": 1, "angle_from_the_leaving_atom": 99}, {"atoms": "Si2–O3", "group": "OH", "length_ang": 1.636, "bond_order": 0.77, "charge": -0.9, "hydrogen_bonds_accepted": 0, "angle_from_the_leaving_atom": 98}, {"atoms": "Si2–O4", "group": "OH", "length_ang": 1.639, "bond_order": 0.73, "charge": -0.88, "hydrogen_bonds_accepted": 1, "angle_from_the_leaving_atom": 101}, {"atoms": "Si2–O16", "group": "OH₂", "length_ang": 2.319, "bond_order": 0.2, "charge": -0.73, "hydrogen_bonds_accepted": 0, "angle_from_the_leaving_atom": 179}]}, {"point": "intermediate 1", "what": "an adduct", "molecules": "Si₂H₅O₅F₃ + H₃PO₄ + 3 H₂O", "free_energy_at_25_C_kJ_per_mol": {"PBE0-D3(BJ)": 49.1, "r²SCAN-D4": 44.4, "LC-ωPBE-D3(BJ)": 50.6, "ωB97M-V in C-PCM": 59.2}, "energy_without_thermal_terms_by_ωB97M-V_kJ_per_mol": -32.8, "centre": "Si2", "centre's_charge": 1.9, "centre's_neighbours": [{"atoms": "Si2–O5", "group": "O(Si), which leaves", "length_ang": 1.729, "bond_order": 0.55, "charge": -1.03, "hydrogen_bonds_accepted": 0}, {"atoms": "Si2–O1", "group": "OH", "length_ang": 1.667, "bond_order": 0.7, "charge": -0.88, "hydrogen_bonds_accepted": 1, "angle_from_the_leaving_atom": 95}, {"atoms": "Si2–O3", "group": "OH", "length_ang": 1.65, "bond_order": 0.74, "charge": -0.9, "hydrogen_bonds_accepted": 0, "angle_from_the_leaving_atom": 94}, {"atoms": "Si2–O4", "group": "OH", "length_ang": 1.654, "bond_order": 0.7, "charge": -0.87, "hydrogen_bonds_accepted": 1, "angle_from_the_leaving_atom": 96}, {"atoms": "Si2–O16", "group": "OH₂", "length_ang": 2.009, "bond_order": 0.33, "charge": -0.69, "hydrogen_bonds_accepted": 0, "angle_from_the_leaving_atom": 179}]}, {"point": "saddle 2", "what": "Between the two ends of its descents, H23 moves from O10 to O13.", "unstable_mode_per_cm": "311i", "that_mode_mostly_changes": ["O10–H23", "O13–H23"], "free_energy_at_25_C_kJ_per_mol": {"PBE0-D3(BJ)": 51.3, "r²SCAN-D4": 42.5, "LC-ωPBE-D3(BJ)": 55.1, "ωB97M-V in C-PCM": 64.8}, "energy_without_thermal_terms_by_ωB97M-V_kJ_per_mol": -18.2, "note": "By ωB97M-V, with the thermal terms, it lies under a neighbouring minimum, and so is no barrier from that side.", "centre": "Si2", "centre's_charge": 1.88, "centre's_neighbours": [{"atoms": "Si2–O5", "group": "O(Si), which leaves", "length_ang": 1.78, "bond_order": 0.5, "charge": -1.03, "hydrogen_bonds_accepted": 0}, {"atoms": "Si2–O1", "group": "OH", "length_ang": 1.691, "bond_order": 0.66, "charge": -0.88, "hydrogen_bonds_accepted": 1, "angle_from_the_leaving_atom": 89}, {"atoms": "Si2–O3", "group": "OH", "length_ang": 1.666, "bond_order": 0.73, "charge": -0.91, "hydrogen_bonds_accepted": 0, "angle_from_the_leaving_atom": 92}, {"atoms": "Si2–O4", "group": "OH", "length_ang": 1.687, "bond_order": 0.66, "charge": -0.86, "hydrogen_bonds_accepted": 1, "angle_from_the_leaving_atom": 89}, {"atoms": "Si2–O10", "group": "OH", "length_ang": 1.803, "bond_order": 0.5, "charge": -0.81, "hydrogen_bonds_accepted": 1, "angle_from_the_leaving_atom": 178}], "other_changing_bonds": [{"atoms": "O10–H23", "length_ang": 1.287, "bond_order": 0.34}, {"atoms": "O13–H23", "length_ang": 1.134, "bond_order": 0.49}]}, {"point": "intermediate 2", "what": "an adduct", "molecules": "Si₂H₄O₅F₃⁻ + H₃PO₄ + H₃O⁺ + 2 H₂O", "free_energy_at_25_C_kJ_per_mol": {"PBE0-D3(BJ)": 55.3, "r²SCAN-D4": 46.9, "LC-ωPBE-D3(BJ)": 59.0, "ωB97M-V in C-PCM": 67.3}, "energy_without_thermal_terms_by_ωB97M-V_kJ_per_mol": -19.5, "centre": "Si2", "centre's_charge": 1.88, "centre's_neighbours": [{"atoms": "Si2–O5", "group": "O(Si), which leaves", "length_ang": 1.787, "bond_order": 0.5, "charge": -1.03, "hydrogen_bonds_accepted": 0}, {"atoms": "Si2–O1", "group": "OH", "length_ang": 1.694, "bond_order": 0.65, "charge": -0.88, "hydrogen_bonds_accepted": 1, "angle_from_the_leaving_atom": 89}, {"atoms": "Si2–O3", "group": "OH", "length_ang": 1.669, "bond_order": 0.73, "charge": -0.91, "hydrogen_bonds_accepted": 0, "angle_from_the_leaving_atom": 91}, {"atoms": "Si2–O4", "group": "OH", "length_ang": 1.691, "bond_order": 0.65, "charge": -0.86, "hydrogen_bonds_accepted": 1, "angle_from_the_leaving_atom": 88}, {"atoms": "Si2–O10", "group": "OH", "length_ang": 1.786, "bond_order": 0.52, "charge": -0.84, "hydrogen_bonds_accepted": 1, "angle_from_the_leaving_atom": 178}]}, {"point": "saddle 3", "what": "Between the two ends of its descents, Si2–O5 breaks and H25 moves from O13 to O5.", "unstable_mode_per_cm": "165i", "that_mode_mostly_changes": ["Si2–O5"], "free_energy_at_25_C_kJ_per_mol": {"PBE0-D3(BJ)": 76.4, "r²SCAN-D4": 67.6, "LC-ωPBE-D3(BJ)": 80.5, "ωB97M-V in C-PCM": 86.4}, "energy_without_thermal_terms_by_ωB97M-V_kJ_per_mol": 1.7, "centre": "Si2", "centre's_charge": 1.9, "centre's_neighbours": [{"atoms": "Si2–O5", "group": "O(Si), which leaves", "length_ang": 2.247, "bond_order": 0.22, "charge": -1.02, "hydrogen_bonds_accepted": 1}, {"atoms": "Si2–O1", "group": "OH", "length_ang": 1.675, "bond_order": 0.69, "charge": -0.93, "hydrogen_bonds_accepted": 0, "angle_from_the_leaving_atom": 178}, {"atoms": "Si2–O3", "group": "OH", "length_ang": 1.653, "bond_order": 0.73, "charge": -0.89, "hydrogen_bonds_accepted": 0, "angle_from_the_leaving_atom": 79}, {"atoms": "Si2–O4", "group": "OH", "length_ang": 1.663, "bond_order": 0.7, "charge": -0.88, "hydrogen_bonds_accepted": 1, "angle_from_the_leaving_atom": 81}, {"atoms": "Si2–O10", "group": "OH", "length_ang": 1.66, "bond_order": 0.69, "charge": -0.86, "hydrogen_bonds_accepted": 1, "angle_from_the_leaving_atom": 83}], "other_changing_bonds": [{"atoms": "O5–H25", "length_ang": 1.432, "bond_order": 0.23}, {"atoms": "O13–H25", "length_ang": 1.054, "bond_order": 0.6}], "other_imaginary_modes_counted_as_real_per_cm": ["8i"]}, {"point": "the products' complex", "molecules": "SiH₄O₄ + SiHOF₃ + H₂PO₄⁻ + H₃O⁺ + 2 H₂O", "free_energy_at_25_C_kJ_per_mol": {"PBE0-D3(BJ)": 26.1, "r²SCAN-D4": 23.0, "LC-ωPBE-D3(BJ)": 34.5, "ωB97M-V in C-PCM": 44.3}, "energy_without_thermal_terms_by_ωB97M-V_kJ_per_mol": -32.6, "centre": "Si2", "centre's_charge": 1.95, "centre's_neighbours": [{"atoms": "Si2–O5", "group": "OH(Si), which leaves", "length_ang": 3.396, "bond_order": 0, "charge": -0.93, "hydrogen_bonds_accepted": 1}, {"atoms": "Si2–O1", "group": "OH", "length_ang": 1.642, "bond_order": 0.72, "charge": -0.89, "hydrogen_bonds_accepted": 1}, {"atoms": "Si2–O3", "group": "OH", "length_ang": 1.645, "bond_order": 0.72, "charge": -0.88, "hydrogen_bonds_accepted": 1}, {"atoms": "Si2–O4", "group": "OH", "length_ang": 1.617, "bond_order": 0.79, "charge": -0.94, "hydrogen_bonds_accepted": 0}, {"atoms": "Si2–O10", "group": "OH", "length_ang": 1.634, "bond_order": 0.75, "charge": -0.91, "hydrogen_bonds_accepted": 0}]}], "barrier": {"at_25_C_kJ_per_mol": {"ωB97M-V": 78.6, "PBE0-D3(BJ)": 76.4, "r²SCAN-D4": 67.6, "LC-ωPBE-D3(BJ)": 80.5, "ωB97M-V in C-PCM": 86.4}, "range_over_the_methods_kJ_per_mol": 18.8, "that_range_as_percent_of_ωB97M-V's_barrier": 24, "by_ωB97M-V_it_runs": "from the separate reactants to saddle 3", "its_parts_by_ωB97M-V_kJ_per_mol": {"energy_in_a_vacuum": -31.0, "the_continuum": 32.7, "zero_point_energy": 13.0, "thermal_enthalpy": -6.7, "minus_T_times_entropy": 70.6}, "the_same_rise_by_the_structures'_B3LYP-D4_kJ_per_mol": 68.3}, "rates": [{"celsius": 25, "barrier_by_ωB97M-V_kJ_per_mol": 78.6, "log10_of_the_rate_per_second_with_1_mol_per_L_of_etchant": {"ωB97M-V": -1.0, "PBE0-D3(BJ)": -0.6, "r²SCAN-D4": 0.9, "LC-ωPBE-D3(BJ)": -1.3, "ωB97M-V in C-PCM": -2.3}, "log10_of_the_dilute_rate_constant_from_the_separate_reactants_by_ωB97M-V_L_per_mol_s": -1.0}, {"celsius": 80, "barrier_by_ωB97M-V_kJ_per_mol": 91.7, "log10_of_the_rate_per_second_with_1_mol_per_L_of_etchant": {"ωB97M-V": -0.7, "PBE0-D3(BJ)": -0.4, "r²SCAN-D4": 0.9, "LC-ωPBE-D3(BJ)": -1.0, "ωB97M-V in C-PCM": -1.8}}, {"celsius": 160, "barrier_by_ωB97M-V_kJ_per_mol": 110.9, "log10_of_the_rate_per_second_with_1_mol_per_L_of_etchant": {"ωB97M-V": -0.4, "PBE0-D3(BJ)": -0.1, "r²SCAN-D4": 0.9, "LC-ωPBE-D3(BJ)": -0.6, "ωB97M-V in C-PCM": -1.4}}], "another_path": {"mechanism": "associative: the centre takes a new group, and the bond breaks afterwards", "points": ["the reactants' complex", "saddle 1", "intermediate 1", {"point": "saddle 4", "what": "Between the two ends of its descents, Si2–O5 breaks, H22 moves from O10 to O18 and H25 moves from O13 to O5.", "unstable_mode_per_cm": "179i", "that_mode_mostly_changes": ["Si2–O5"], "free_energy_at_25_C_kJ_per_mol": {"ωB97M-V": 81.6, "PBE0-D3(BJ)": 77.6, "r²SCAN-D4": 69.1, "LC-ωPBE-D3(BJ)": 82.1, "ωB97M-V in C-PCM": 87.5}, "energy_without_thermal_terms_by_ωB97M-V_kJ_per_mol": 9.3, "centre": "Si2", "centre's_charge": 1.9, "centre's_neighbours": [{"atoms": "Si2–O5", "group": "O(Si), which leaves", "length_ang": 2.254, "bond_order": 0.22, "charge": -1.02, "hydrogen_bonds_accepted": 1}, {"atoms": "Si2–O1", "group": "OH", "length_ang": 1.658, "bond_order": 0.71, "charge": -0.88, "hydrogen_bonds_accepted": 1, "angle_from_the_leaving_atom": 81}, {"atoms": "Si2–O3", "group": "OH", "length_ang": 1.631, "bond_order": 0.76, "charge": -0.93, "hydrogen_bonds_accepted": 0, "angle_from_the_leaving_atom": 85}, {"atoms": "Si2–O4", "group": "OH", "length_ang": 1.649, "bond_order": 0.73, "charge": -0.89, "hydrogen_bonds_accepted": 0, "angle_from_the_leaving_atom": 81}, {"atoms": "Si2–O10", "group": "OH", "length_ang": 1.714, "bond_order": 0.6, "charge": -0.84, "hydrogen_bonds_accepted": 1, "angle_from_the_leaving_atom": 178}], "other_changing_bonds": [{"atoms": "O5–H25", "length_ang": 1.436, "bond_order": 0.22}, {"atoms": "O10–H22", "length_ang": 1.439, "bond_order": 0.23}, {"atoms": "O13–H25", "length_ang": 1.054, "bond_order": 0.6}, {"atoms": "O18–H22", "length_ang": 1.058, "bond_order": 0.59}]}, "the products' complex"], "barrier_at_25_C_kJ_per_mol": {"ωB97M-V": 81.6, "PBE0-D3(BJ)": 77.6, "r²SCAN-D4": 69.1, "LC-ωPBE-D3(BJ)": 82.1, "ωB97M-V in C-PCM": 87.5}}, "net_reaction": {"about": "That bond's reaction with the neutral reagent, between separate molecules in the continuum with no explicit water, each at 1 mol/L but for water, which is pure. Against eight measured equilibria, ωB97M-V's net reactions are 28 kJ/mol (109%) too favourable for the four in which HF replaces a borate's OH, and 6 (47%) off on average for the rest.", "smiles": "O + O[Si](O)(O)O[Si](F)(F)F >> O[Si](F)(F)F + O[Si](O)(O)O", "free_energy_at_25_C_kJ_per_mol": {"ωB97M-V": -0.7, "PBE0-D3(BJ)": -0.2, "r²SCAN-D4": -0.9, "LC-ωPBE-D3(BJ)": 1.0, "CCSD(T)": 1.4, "ωB97M-V in C-PCM": 0.6}, "energy_without_thermal_terms_by_ωB97M-V_kJ_per_mol": 16.5}, "starts_in_the_search": 9545, "series": ["Si(OH)₃ bound to another Si through O, in which what changes is the group that leaves", "Si(OH)₃–OSiF₃ with each etchant"], "structures_ang": {"the separate cluster": ["O -0.281 1.280 1.276", "Si -0.908 -0.029 0.536", "O -2.305 0.234 -0.246", "O -1.263 -1.268 1.523", "O 0.275 -0.456 -0.522", "Si 1.671 -0.263 -1.237", "F 1.926 1.240 -1.670", "F 1.758 -1.148 -2.545", "F 2.882 -0.685 -0.307", "H -0.795 1.749 1.951", "H -2.367 0.950 -0.896", "H -0.592 -1.604 2.136"], "the reactants' complex": ["O 1.565 3.659 0.568", "Si 1.061 2.112 0.570", "O 1.438 1.536 2.032", "O -0.519 2.051 0.188", "O 1.890 1.257 -0.572", "Si 2.219 0.344 -1.811", "F 0.961 -0.103 -2.661", "F 3.041 -0.951 -1.415", "F 3.151 1.134 -2.830", "O -1.213 2.294 -2.492", "O 0.474 -1.457 -0.100", "P -1.101 -1.513 -0.008", "O -1.483 -2.769 0.861", "O -1.572 -1.917 -1.429", "O -1.686 -0.245 0.520", "O -2.310 -0.112 -3.041", "O 1.526 -1.156 2.282", "O -0.626 -2.499 3.362", "H 1.314 4.246 -0.160", "H 1.486 0.558 2.182", "H -0.997 1.174 0.320", "H -0.989 2.301 -1.534", "H -1.828 3.034 -2.613", "H 0.945 -1.377 0.788", "H -1.208 -2.703 1.825", "H -1.874 -1.151 -2.065", "H -1.936 0.788 -2.833", "H -3.273 -0.007 -3.013", "H 0.846 -1.622 2.825", "H 2.377 -1.576 2.482", "H -1.227 -2.000 3.940", "H -0.451 -3.331 3.831"], "saddle 1": ["O -0.520 1.195 1.926", "Si -1.476 0.312 0.908", "O -2.881 -0.304 1.475", "O -0.683 -0.526 -0.257", "O -2.137 1.572 -0.007", "Si -3.438 2.075 -0.737", "F -4.223 0.921 -1.495", "F -4.481 2.749 0.251", "F -3.086 3.170 -1.830", "O 2.345 0.753 -1.415", "O 2.840 -3.894 0.297", "P 2.254 -2.553 0.101", "O 2.098 -1.743 1.445", "O 3.142 -1.687 -0.869", "O 0.807 -2.655 -0.520", "O -0.607 -1.407 2.199", "O -0.143 0.683 -2.587", "O 2.190 0.778 1.344", "H -0.676 2.153 1.903", "H -2.842 -1.119 1.995", "H -0.572 -0.064 -1.130", "H 1.489 0.786 -1.906", "H 2.976 1.279 -1.930", "H 0.219 -1.847 -0.392", "H 2.184 -0.701 1.399", "H 2.816 -0.761 -1.106", "H -0.618 -1.184 3.143", "H 0.334 -1.607 2.000", "H -0.569 1.530 -2.796", "H -0.251 0.136 -3.381", "H 2.241 0.946 0.375", "H 1.270 1.014 1.598"], "intermediate 1": ["O -0.456 1.208 1.931", "Si -1.407 0.229 0.976", "O -2.895 -0.244 1.508", "O -0.687 -0.574 -0.279", "O -2.036 1.528 0.025", "Si -3.366 1.982 -0.675", "F -4.116 0.820 -1.461", "F -4.442 2.595 0.323", "F -3.078 3.119 -1.749", "O 2.327 0.756 -1.405", "O 2.821 -3.872 0.347", "P 2.218 -2.546 0.107", "O 1.972 -1.718 1.431", "O 3.140 -1.669 -0.820", "O 0.805 -2.677 -0.582", "O -0.655 -1.275 2.075", "O -0.155 0.709 -2.595", "O 2.242 0.781 1.361", "H -0.608 2.155 1.787", "H -2.961 -1.050 2.039", "H -0.611 -0.075 -1.130", "H 1.466 0.788 -1.888", "H 2.954 1.274 -1.933", "H 0.199 -1.875 -0.466", "H 2.156 -0.684 1.400", "H 2.806 -0.750 -1.079", "H -0.734 -1.162 3.038", "H 0.293 -1.508 1.904", "H -0.555 1.568 -2.808", "H -0.245 0.176 -3.401", "H 2.281 0.955 0.392", "H 1.329 1.038 1.627"], "saddle 2": ["O -0.808 -1.386 1.306", "Si 0.825 -0.996 1.511", "O 1.777 -1.501 2.782", "O 1.487 -0.027 0.299", "O 1.260 -2.425 0.544", "Si 0.578 -3.725 0.002", "F 1.654 -4.712 -0.640", "F -0.173 -4.592 1.110", "F -0.498 -3.498 -1.152", "O 0.327 0.417 2.516", "O -1.984 2.049 -0.734", "P -0.967 2.656 0.307", "O -1.238 2.075 1.705", "O -1.453 4.160 0.435", "O 0.457 2.521 -0.137", "O 1.078 2.014 -2.715", "O 0.775 -0.430 -2.113", "O -1.672 -0.541 -1.165", "H -1.420 -0.913 1.889", "H 2.276 -2.311 2.601", "H 1.256 0.929 0.321", "H -0.211 -0.544 -1.936", "H -0.493 1.317 2.098", "H -1.882 1.064 -0.920", "H 1.027 0.817 3.053", "H -1.390 4.688 -0.380", "H 0.828 2.335 -1.808", "H 0.412 2.381 -3.318", "H 0.887 0.535 -2.480", "H 1.165 -0.368 -1.158", "H -1.469 -0.946 -0.284", "H -2.413 -1.042 -1.540"], "intermediate 2": ["O -0.799 -1.419 1.290", "Si 0.830 -0.998 1.483", "O 1.822 -1.516 2.721", "O 1.461 -0.011 0.264", "O 1.270 -2.413 0.485", "Si 0.585 -3.713 -0.053", "F 1.656 -4.697 -0.708", "F -0.153 -4.588 1.059", "F -0.503 -3.487 -1.196", "O 0.329 0.382 2.500", "O -2.076 2.014 -0.681", "P -1.053 2.645 0.336", "O -1.296 2.066 1.748", "O -1.570 4.135 0.482", "O 0.366 2.531 -0.120", "O 0.860 2.074 -2.742", "O 0.713 -0.387 -2.135", "O -1.714 -0.553 -1.148", "H -1.408 -0.958 1.887", "H 2.327 -2.314 2.511", "H 1.215 0.940 0.309", "H -0.267 -0.520 -1.945", "H -0.572 1.342 2.096", "H -1.953 1.032 -0.880", "H 1.030 0.774 3.040", "H -1.550 4.664 -0.335", "H 1.750 2.374 -2.986", "H 0.718 2.378 -1.808", "H 0.803 0.582 -2.493", "H 1.118 -0.331 -1.184", "H -1.488 -0.969 -0.277", "H -2.453 -1.061 -1.519"], "saddle 3": ["O 0.569 -3.181 -0.531", "Si 0.300 -1.980 0.607", "O 0.866 -2.668 2.000", "O -1.345 -1.811 0.434", "O -0.021 -0.313 2.079", "Si 0.737 -0.280 3.451", "F 0.582 1.152 4.161", "F 0.221 -1.298 4.571", "F 2.320 -0.490 3.382", "O 1.225 -0.850 -0.182", "O -1.607 2.070 -1.250", "P -0.681 2.312 -0.010", "O -1.317 1.636 1.238", "O -0.890 3.874 0.141", "O 0.744 1.904 -0.205", "O 1.599 1.771 -2.773", "O 0.719 -0.590 -2.709", "O -1.805 -0.458 -1.957", "H 0.085 -4.009 -0.409", "H 1.321 -3.516 1.884", "H -1.763 -1.246 1.102", "H -0.283 -0.547 -2.621", "H 1.118 0.100 0.049", "H -1.719 1.106 -1.528", "H -0.774 0.817 1.621", "H -0.355 4.292 0.839", "H 1.109 2.399 -3.326", "H 1.332 1.969 -1.838", "H 1.057 0.388 -2.858", "H 1.018 -0.802 -1.757", "H -1.781 -1.012 -1.137", "H -2.581 -0.741 -2.467"], "the products' complex": ["O -0.893 -1.073 0.975", "Si 0.510 -1.780 0.497", "O 0.125 -2.915 -0.629", "O 1.558 -0.762 -0.196", "O 0.188 0.791 2.692", "Si 1.294 0.411 3.759", "F 1.574 1.569 4.815", "F 0.837 -0.848 4.608", "F 2.715 0.076 3.131", "O 1.167 -2.442 1.839", "O -1.504 2.579 -0.502", "P 0.080 2.576 -0.411", "O 0.560 2.582 1.014", "O 0.469 4.016 -0.979", "O 0.640 1.477 -1.294", "O -2.525 0.129 -0.821", "O -0.891 0.175 -2.849", "O 0.071 -2.144 -3.255", "H -0.765 -0.392 1.673", "H -0.430 -3.670 -0.382", "H 1.235 0.087 -0.607", "H 0.144 -2.520 -2.345", "H 2.096 -2.717 1.834", "H -1.940 1.683 -0.588", "H 0.334 1.547 1.974", "H 0.239 4.156 -1.914", "H -2.055 -0.407 -0.133", "H -3.470 -0.077 -0.761", "H -1.648 0.042 -2.197", "H -0.216 0.727 -2.299", "H 0.976 -2.122 -3.604", "H -0.475 -0.755 -3.040"], "saddle 4": ["O -0.734 -1.310 1.073", "Si 0.882 -1.296 0.706", "O 1.459 -0.268 -0.421", "O 1.915 -1.790 1.893", "O 0.797 0.520 2.039", "Si 1.864 0.775 3.157", "F 1.736 2.255 3.765", "F 1.759 -0.166 4.446", "F 3.394 0.691 2.700", "O 0.885 -2.668 -0.322", "O -2.572 1.866 -0.468", "P -1.136 2.426 -0.200", "O -0.820 2.269 1.315", "O -1.268 3.980 -0.470", "O -0.085 1.859 -1.097", "O -2.622 -0.661 -0.849", "O -0.769 -0.093 -2.880", "O 0.510 -2.272 -2.759", "H -0.978 -0.681 1.770", "H -0.960 0.270 -3.759", "H 2.381 -2.624 1.732", "H 0.679 -2.467 -1.732", "H 0.509 -3.495 0.013", "H 1.000 0.591 -0.555", "H -0.122 1.537 1.611", "H -1.912 4.454 0.087", "H -1.986 -1.001 -0.176", "H -2.106 -0.650 -1.683", "H -0.473 0.665 -2.311", "H -2.635 0.839 -0.583", "H 1.376 -2.201 -3.199", "H 0.031 -1.352 -2.842"]}, "run_times": ["search by a learned potential (OrbMol-v2) plus a model of solvation (32 atoms): 958 s on 32 vCPUs (AMD EPYC).", "convergence of saddles, with the descents to their ends, by B3LYP-D4 in C-PCM water, in PySCF, 4 runs (32 atoms): 1,163 to 2,710 s each on 16 vCPUs (AMD EPYC, Intel Xeon).", "relaxation of the lowest candidates by B3LYP-D4 in C-PCM water, in PySCF, 4 runs (32 atoms): 810 to 1,608 s each on 16 vCPUs (AMD EPYC, Intel Xeon).", "vibrations by B3LYP-D4 in C-PCM water, in PySCF, 8 runs (32 atoms): 1,177 to 1,832 s each on 32 vCPUs (AMD EPYC, Intel Xeon).", "search by a learned potential (OrbMol-v2) plus a model of solvation, 2 runs (12 to 20 atoms): 83 to 636 s each on 16 vCPUs (Intel Xeon).", "relaxation of the lowest candidates by B3LYP-D4 in C-PCM water, in PySCF, 4 runs (3 to 12 atoms): 16 to 435 s each on 4 vCPUs (AMD EPYC).", "vibrations by B3LYP-D4 in C-PCM water, in PySCF, 2 runs (12 to 20 atoms): 113 to 343 s each on 16 vCPUs (AMD EPYC).", "relaxation of the lowest candidates by B3LYP-D4 in C-PCM water, in PySCF (20 atoms): 182 s on 8 vCPUs (AMD EPYC).", "search by a learned potential (OrbMol-v2) plus a model of solvation, 3 runs (3 to 9 atoms): 10 to 208 s each on 4 vCPUs (AMD EPYC).", "vibrations by B3LYP-D4 in C-PCM water, in PySCF, 3 runs (3 to 9 atoms): 7 to 62 s each on 4 vCPUs (AMD EPYC).", "def2-TZVPD single points in PySCF, in four functionals in SMD water, and in ωB97M-V also in C-PCM and a vacuum, 8 runs (32 atoms): 1,124 to 1,749 s each on 8 vCPUs (AMD EPYC, Intel Xeon).", "def2-TZVPD single points in PySCF, in four functionals in SMD water, and in ωB97M-V also in C-PCM and a vacuum, 5 runs (3 to 20 atoms): 18 to 464 s each on 4 vCPUs (AMD EPYC, Intel Xeon)."]}